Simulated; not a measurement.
{"formula": "Ba3GaS4Cl", "space_group": "Pnma", "property": "band gap under pressure", "method": {"name": "r²SCAN+rVV10, from cells of slightly less and more volume with the shape and atoms relaxed, at 0 K", "program": "dft", "known_error": "In our tests of r²SCAN on nine mostly stiff crystals without moments, the gap's dE/d ln V was on average 1.0 eV from the measured one and its dE/dP 7 meV per GPa, though a soft crystal's error per GPa can be many times that."}, "notes": ["The remaining notes are on the crystal's structure and ground state.", "The gap in r²SCAN+rVV10 is typically 20 to 30% too narrow, by our tests."], "caution": "Some of these results are doubtful; see the notes after them.", "structure": {"cell": {"a": 12.261, "b": 9.573, "c": 8.411}, "sites": [["Ba", "4c", 0.0186, 0.25, 0.0865], ["Ba", "8d", 0.1676, 0.0195, 0.5833], ["Ga", "4c", 0.3934, 0.25, 0.8104], ["S", "4c", 0.2119, 0.25, 0.8621], ["S", "4c", 0.4932, 0.25, 0.0366], ["S", "8d", 0.0736, 0.5478, 0.1873], ["Cl", "4c", 0.2685, 0.25, 0.3316]], "relaxed_in": "r²SCAN+rVV10", "starting_structure": "a measured one from the Crystallography Open Database"}, "values": {"gap_slope_with_pressure_meV_per_GPa": -3.1, "gap_slope_with_log_volume_eV": 0.14, "least_direct_gap_slope_with_log_volume_eV": 0.14, "hydrostatic_bulk_modulus_GPa": 45.1}, "ground_state": {"method": "r²SCAN+rVV10", "program": "dft", "energy_above_hull_meV_per_atom": 0, "band_gap_eV": 3.58, "magnetic_order": "none"}, "notes_on_the_results": {"notes": ["With 2% less and more volume (steps of 0.02 in ln V), and the shape and atoms relaxed, the pressure changes by +0.94 and −0.86 GPa, which is a bulk modulus of 45.1 GPa. Each 1% of volume changes a by 0.40%, b by 0.20% and c by 0.40%.", "The r²SCAN+rVV10 gap changes by −5 meV when squeezed and by +1 meV when stretched, so dE/d ln V is 0.14 eV and dE/dP is −3.1 meV per GPa. The two sides differ, so that slope is rough.", "The gap stays direct, so the least direct gap has nearly the same slope.", "A slope of under 1 eV in the volume is within the method's error, so even its sign is unsure."]}, "run_times": {"this_property": ["r²SCAN+rVV10 relaxation in a fixed cell, 6 runs (36 atoms, 54 k-points): from 27 s (4 steps) to 64 s (3 steps) on 16 vCPUs, summing to 4.9 min.", "r²SCAN+rVV10 single point with band energies, 3 runs (36 atoms, 12 k-points, bands at 20 k-points): 21 to 27 s each on 16 vCPUs (Intel Xeon), summing to 74 s.", "Together these used 98 vCPU-minutes."]}}